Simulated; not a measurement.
{"formula": "Sr3Au2Zn3", "space_group": "Cmcm", "property": "Bader charges", "method": {"name": "r²SCAN, with Bader's analysis of the density", "program": "our DFT code", "known_error": "In our tests on over 100 crystals, our DFT code's and VASP's mean charges of an element differed by 0.01 e in the median, and by about 0.3 e at most, in perchlorates, where our DFT code's match a calculation with all the electrons."}, "notes": ["Sites are numbered by element in the order of the structure's list, and are given only where an element's atoms differ by 0.05 e or more.", "A Bader charge is not an oxidation state: in a salt it's usually smaller, and in an alloy it also counts how the atoms share the space.", "Our own script averages the atoms' charges, and gives any maximum of the density on a bond between two like atoms of a non-metal or metalloid to those atoms.", "Electrons between the atoms, as in an electride, count as an atom's unless the density has a maximum there.", "The values leave out spin–orbit coupling."], "values": {"mean_charges_e": {"Sr": 1.37, "Au": -1.38, "Zn": -0.45}, "charges_of_unlike_sites_e": {"Zn1": -0.67, "Zn2": -0.33}, "mean_basin_volumes_Å3": {"Sr": 21.2, "Au": 34.6, "Zn": 27.0}}, "structure": {"cell": {"a": 4.462, "b": 11.554, "c": 16.575}, "sites": [["Sr", "4c", 0, 0.081, 0.25], ["Sr", "8f", 0, 0.3644, 0.0914], ["Au", "8f", 0, 0.3405, 0.6165], ["Zn", "4c", 0, 0.789, 0.25], ["Zn", "8f", 0, 0.0797, 0.0532]], "relaxed_in": "r²SCAN", "starting_structure": "a calculated one from the Alexandria database"}, "ground_state": {"method": "r²SCAN", "program": "our DFT code", "energy_above_hull_meV_per_atom": 22, "magnetic_order": "none"}, "run_times": {"this_property": ["Our DFT code, r²SCAN single point with Bader charges (16 atoms, 288 k-points): 28 s on 16 vCPUs (AMD EPYC)."]}}